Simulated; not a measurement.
{"formula": "AgZn3", "space_group": "P6_3/mmc", "property": "Bader charges", "method": {"name": "r²SCAN, with Bader's analysis of the density", "program": "our DFT code", "known_error": "In our tests on over 100 crystals, our DFT code's and VASP's mean charges of an element differed by 0.01 e in the median, and by about 0.3 e at most, in perchlorates, where our DFT code's match a calculation with all the electrons."}, "notes": ["A Bader charge is not an oxidation state: in a salt it's usually smaller, and in an alloy it also counts how the atoms share the space.", "Our own script averages the atoms' charges, and gives any maximum of the density on a bond between two like atoms of a non-metal or metalloid to those atoms.", "Electrons between the atoms, as in an electride, count as an atom's unless the density has a maximum there."], "structure": {"cell": {"a": 5.579, "c": 4.386}, "sites": [["Ag", "2c", "1/3", "2/3", 0.25], ["Zn", "6h", 0.836, 0.672, 0.25]], "relaxed_in": "r²SCAN", "starting_structure": "a calculated one from the Alexandria database"}, "values": {"mean_charges_e": {"Ag": -0.38, "Zn": 0.13}, "mean_basin_volumes_Å3": {"Ag": 17.9, "Zn": 13.8}}, "ground_state": {"method": "r²SCAN", "program": "our DFT code", "energy_above_hull_meV_per_atom": 8, "magnetic_order": "none"}, "run_times": {"this_property": ["Our DFT code, r²SCAN single point with Bader charges (8 atoms, 891 k-points): 25 s on 4 vCPUs (Intel Xeon)."]}}